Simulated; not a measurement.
{"formula": "MgZnCoF6", "space_group": "P-31c", "property": "surface energy and band edges", "of": {"face": "(1 1 -2 0)", "termination": "3 F, with MgZnCo at 0.85 Å beneath it as cut"}, "method": {"name": "r²SCAN+U (U = 2.3 eV on Co) on a slab, with HSE06 for the band edges that are marked so", "program": "dft", "known_error": "Magnets with a gap are untested, and on ten faces of other crystals ionisation energies were on average 0.8 eV too low in r²SCAN and 0.4 eV off in HSE06, and up to 1.7 and 1.1 too low. No slab in those tests had a U."}, "notes": ["The slab was started in the crystal's magnetic order, and no other was tried at the face.", "The moments are sizes, for each element's outermost atoms, however deep those lie. Each is within a sphere whose radius is about 0.4 of its atom's shortest bond, so a change in that bond at the face changes the value by that alone.", "The cut breaks 5.1 Co–F (2.04 Å), 5.1 Mg–F (2.02 Å) and 5.1 Zn–F (2.03 Å) bonds per nm², for the two new faces together.", "In the slab's middle, the orbitals that have a U started from the crystal's own filling. Near its faces they went on from a thinner slab's, which had started from that too. The free atoms were slightly shaken. The outer ions' other fillings weren't searched, and one may lie lower.", "The slab is bare and stoichiometric. A learned potential (PET-OMat) chose its cut and starting positions, from which r²SCAN+U relaxed it, with its middle held. A reconstruction may have been missed.", "The remaining notes are on the crystal's structure and ground state.", "In our tests on five chlorides and bromides, the gap in r²SCAN with a U was up to 1.5 eV too narrow. We have tested no fluoride, whose gap may be several eV too narrow.", "r²SCAN+U can choose the wrong magnetic order, or give one to a crystal that really has none."], "caution": "Some of these results are doubtful; see the notes after them.", "values": {"surface_energy_J_per_m2": 0.69, "ionisation_energy_eV": 7.75, "electron_affinity_eV": 3.64, "ionisation_energy_hse06_eV": 8.24, "electron_affinity_hse06_eV": 2.98, "gap_at_face_eV": 4.11, "tensile_surface_stress_averaged_over_directions_N_per_m": 1.0, "outer_atoms_move_out_from_slab_middle_A": {"F": {"least": -0.07, "greatest": 0.22}}, "moment_within_spheres_of_topmost_atoms_μB": {"Co": 2.58}, "their_moment_within_spheres_in_the_crystal_μB": {"Co": 2.65}}, "structure": {"cell": {"a": 5.124, "c": 8.819}, "sites": [["Mg", "2b", 0, 0, 0], ["Zn", "2c", "1/3", "2/3", 0.25], ["Co", "2d", "2/3", "1/3", 0.25], ["F", "12i", -0.0023, 0.3256, 0.6274]], "relaxed_in": "r²SCAN+U (U = 2.3 eV on Co)", "starting_structure": "a calculated one from the Alexandria database", "slab": {"atoms": 126, "thickness_A": 17.9, "surface_cell": {"a": 8.87, "b": 8.82, "gamma": 90.0}}}, "ground_state": {"method": "r²SCAN+U", "program": "dft", "energy_above_hull_meV_per_atom": 34, "magnetic_order": "ferromagnetic", "kind_of_order_is_decided_in_this_method": false}, "notes_on_the_results": {"notes": ["In HSE06 the crystal and the slab may have their open shells in different states, so its band edges are less sure.", "The remaining notes are on the crystal's structure and ground state.", "The magnetic order is undecided, since the lowest states are too close to rank with confidence."]}, "run_times": {"this_property": ["The learned potential PET-OMat, first guess at the structure, which DFT may not use (18 atoms): 9 s on 4 vCPUs (AMD EPYC).", "The learned potential PET-OMat, screening and relaxations of candidate slabs, 4 runs: from 77 s (at most 96 atoms, 1 face) to 7.8 min (at most 96 atoms, 11 faces) on 16 vCPUs (AMD EPYC), summing to 14 min.", "r²SCAN+U relaxation in a fixed cell, 11 runs (spin-polarised): from 25 s (18 atoms, 64 k-points, 5 steps) to 4.4 min (108 atoms, 8 k-points, cell with vacuum, 5 steps) on 16 vCPUs (AMD EPYC), summing to 25 min.", "r²SCAN+U single point, 3 runs (18 atoms, spin-polarised): from 26 s (64 k-points) to 45 s (90 k-points) on 4 vCPUs (AMD EPYC), summing to 1.8 min.", "r²SCAN+U single point, 12 runs (spin-polarised, cell with vacuum): from 28 s (72 atoms, 3 k-points) to 3.0 min (126 atoms, 9 k-points) on 16 vCPUs (AMD EPYC), summing to 15 min.", "r²SCAN+U single point with band energies, 4 runs (spin-polarised, cell with vacuum): from 4.5 min (90 atoms, 12 k-points, bands at 29 k-points) to 7.3 min (126 atoms, 9 k-points, bands at 20 k-points) on 16 vCPUs (AMD EPYC), summing to 23 min.", "r²SCAN+U single point with band energies (18 atoms, 48 k-points, bands at 1 k-point, spin-polarised): 12 s on 4 vCPUs (AMD EPYC).", "HSE06 single point (18 atoms, 48 k-points, spin-polarised): 26 s on 16 vCPUs (AMD EPYC).", "HSE06 single point, unfinished (72 atoms, 3 k-points, spin-polarised, cell with vacuum): 5.0 h on 16 vCPUs (AMD EPYC).", "HSE06 single point, 2 runs (54 atoms, 6 k-points, spin-polarised, cell with vacuum): 1.9 to 2.3 h each on 16 vCPUs (AMD EPYC).", "HSE06 single point (90 atoms, 4 k-points, spin-polarised, cell with vacuum): 2.5 h on 32 vCPUs (AMD EPYC).", "Together these used 250 vCPU-hours.", "These runs were for 4 cuts of its faces together."]}}